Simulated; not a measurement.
{"material": "amorphous Si₇₅Al₂₅ oxynitride with 20% N", "nominal_atomic_percent": {"Al": 9.24, "N": 12.61, "O": 50.42, "Si": 27.73}, "how_its_cells_were_made": "The learned potential PET-MAD-S 1.6 cooled 6 melts of about 100 atoms (starting temperature 3700 to 4400 K) at 81 to 96 K/ps, with its pressure corrected to DFT's, to 45% of their starting temperature, and then to 300 K in a few ps. VASP, in r²SCAN+rVV10 without spin, then relaxed each glass's atoms and volume at 0 K. Springs kept the hot anions from pairing. So fast a quench leaves more disorder than a real glass has, and the composition may really crystallise or unmix.", "cell": "Number 1 of 6. One cell's values scatter about the glass's.", "atoms_in_the_cell": {"Al": 9, "N": 13, "O": 50, "Si": 28}, "structure": {"method": "A learned potential's quench, last relaxed in r²SCAN+rVV10 by our DFT code.", "cubic_cell_side_angstrom": 11.154, "positions_angstrom": {"Al": [[2.68, 6.62, 9.96], [9.34, 6.09, 6.65], [1.94, 3.75, 9.04], [9.85, 6.51, 1.37], [1.78, 5.88, 7.39], [4.2, 1.12, 1.18], [10.54, 2.24, 9.62], [7.49, 6.16, 3.99], [0.34, 5.4, 10.66]], "N": [[4.69, 8.38, 6.61], [6.09, 7.14, 3.1], [5.98, 6.87, 8.66], [0.04, 2.42, 5.86], [5.76, 9.59, 8.88], [8.28, 6.17, 2.18], [2.6, 1.6, 5.75], [3.95, 10.92, 10.78], [8.84, 2.94, 5.63], [2.79, 0.04, 8.11], [6.81, 4.72, 4.81], [7.25, 8.99, 7.07], [2.24, 4.09, 7.3]], "O": [[8.43, 7.05, 5.33], [5.29, 1.02, 9.16], [4.44, 2.76, 0.59], [7.43, 9.22, 4.4], [4.22, 3.47, 5.17], [1.01, 2.9, 1.71], [2.15, 4.64, 4.69], [4.99, 11.09, 6.56], [1.16, 5.93, 9.1], [0.15, 9.96, 7.98], [0.69, 1.16, 9.2], [10.53, 5.12, 5.92], [10.63, 4.12, 3.62], [6.83, 10.85, 10.98], [3.45, 8.15, 10.36], [9.68, 2.68, 8.21], [10.75, 4.96, 1.17], [10.91, 7.81, 1.76], [0.88, 1.21, 3.62], [5.59, 4.32, 9.87], [1.5, 9.98, 10.19], [8.41, 0.29, 1.76], [8.0, 5.56, 9.84], [2.89, 10.0, 5.54], [6.63, 9.46, 1.96], [3.28, 2.49, 9.5], [9.72, 9.16, 5.93], [1.6, 6.51, 0.35], [6.21, 3.36, 6.79], [3.1, 4.76, 10.23], [6.1, 6.41, 0.26], [9.55, 2.62, 1.88], [9.46, 0.43, 6.88], [3.37, 7.32, 4.55], [4.84, 9.39, 4.03], [3.26, 6.67, 8.2], [11.07, 0.52, 1.34], [10.1, 6.6, 10.69], [0.5, 10.92, 5.65], [8.11, 8.16, 9.74], [2.24, 8.88, 1.35], [4.78, 5.67, 6.43], [2.62, 0.79, 1.72], [0.44, 3.68, 10.02], [9.72, 6.96, 8.08], [5.68, 0.71, 1.96], [8.1, 5.05, 7.2], [9.43, 1.51, 10.71], [1.4, 6.78, 5.96], [1.58, 6.63, 3.03]], "Si": [[2.72, 3.45, 5.81], [4.25, 3.61, 10.44], [6.8, 6.66, 1.67], [8.2, 8.66, 5.7], [6.9, 10.98, 1.45], [1.02, 1.23, 5.2], [2.07, 6.29, 4.56], [10.51, 10.37, 6.62], [1.21, 10.84, 8.84], [2.79, 9.45, 11.03], [10.34, 3.72, 5.16], [6.2, 8.81, 3.39], [9.74, 2.03, 6.77], [7.61, 3.94, 6.17], [9.59, 1.19, 1.1], [5.42, 4.36, 5.72], [3.33, 0.17, 6.41], [1.16, 1.3, 2.06], [10.78, 3.63, 2.11], [3.67, 0.87, 9.3], [5.59, 10.79, 9.99], [4.71, 6.89, 7.46], [6.4, 5.73, 9.87], [1.33, 7.52, 1.67], [9.02, 6.8, 9.5], [5.63, 9.71, 7.15], [6.92, 8.36, 8.67], [3.85, 8.73, 5.15]]}}, "density": {"method": "The volume that VASP's r²SCAN+rVV10 gave after the learned potential's quench.", "known_error": "It was 4% from the measured density (root mean square) in 45 oxide glasses and dense films.", "g_per_cm3": 2.41}, "thermal_conductivity": {"method": "Calculated by the harmonic theory of Allen and Feldman, in r²SCAN+rVV10 without spin, by our plane-wave PAW DFT code. That relaxed the cell's atoms again at its volume, to 0.003 eV/Å, and found its force constants by perturbation theory, at 500 eV and Γ. They were interpolated to 4×4×4 wavevectors, with the long-ranged forces of the Born charges. A mode's diffusivity sums its couplings to the others by the heat flux, and we gave that sum's delta function a Gaussian's standard deviation of 1.6 meV, which is four spacings of the lower half of the modes. The modes have Bose–Einstein statistics, and the structure is frozen at every temperature. Anharmonicity, the long free paths of sound waves, any electrons' heat and a film's interfaces are left out.", "known_error": "It usually reads low, and it failed its check on films. For about 55 bulk oxide glasses at room temperature, it gave a median 0.8 of the measured value, and 0.65 to 1.1 for eight in ten. About a quarter of those were measured as diffusivities, which we multiplied by our own heat capacities. For 19 oxide and nitride films the median was 0.8 too, but that range was 0.5 to 1.6, and it predicted the changes between one laboratory's films no better than assuming none. In–Zn and In–Ga–Zn oxides read 0.45 to 0.75, and no oxide of Hf or Zr could be checked. Other temperatures are nearly unchecked, and the cold values can be much lower still, as Si₃N₄'s was at 100 K.", "at_300_k_w_per_m_k": 0.888, "along_x_y_and_z_at_300_k_w_per_m_k": [0.92, 0.778, 0.966], "by_temperature_w_per_m_k": {"100 K": 0.391, "150 K": 0.573, "200 K": 0.708, "250 K": 0.81, "300 K": 0.888, "400 K": 0.996, "500 K": 1.06, "600 K": 1.11}}, "dielectric_response": {"method": "Perturbation theory in r²SCAN+rVV10 by our DFT code, on a shifted 2×2×2 mesh, with the ions' part from the harmonic modes at Γ. One soft mode can dominate that part in a cell.", "known_error": "These weren't themselves checked against measurements. In 356 oxide cells both constants were a median 2% above those of a method in VASP, whose static constant erred by about 25% against measured oxides. That one was 1.6 to 1.8 times too high for five of nine films with much La or Zr, and only 0.4 to 0.6 of the four highest measured constants, those of Nb₂O₅, SrTa₂O₆, LaLuO₃ and a bismuth borate.", "electronic_dielectric_constant": 2.49, "static_dielectric_constant": 5.29, "mean_born_charges_e": {"Al": 2.63, "N": -1.97, "O": -1.68, "Si": 3.07}}, "run_times": ["r²SCAN+rVV10 relaxation, perturbation theory with a field and Allen–Feldman sums in our DFT code (100 atoms): 500 s on 16 vCPUs (AMD EPYC)."]}